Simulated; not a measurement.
{"formula": "BaZnO2", "space_group": "Cmcm", "property": "surface energy and band edges", "of": {"face": "(1 0 0)", "termination": "BaZnO2, with BaZnO2 at 1.74 Å beneath it as cut"}, "method": {"name": "r²SCAN on a slab, with HSE06 for the band edges that are marked so", "program": "dft", "known_error": "In our tests on ten faces, ionisation energies were on average 0.4 eV off in HSE06 and 0.8 in r²SCAN, and up to 1.1 and 1.7 too low (MgO), and seven faces' affinities 0.3 and 0.4 eV off on average, and up to 0.9 and 1.2; the surface energy is untested."}, "notes": ["The band edges are the crystal's own, and leave out the face's states in the gap.", "The cut breaks 16.8 Ba–O (2.75 to 2.79 Å) and 5.6 Zn–O (2.01 Å) bonds per nm², for the two new faces together.", "The slab is bare and stoichiometric. A learned potential (PET-OMat) chose its cut and starting positions, from which r²SCAN relaxed it, with its middle held. A reconstruction may have been missed.", "The remaining notes are on the crystal's structure and ground state.", "The gap in r²SCAN is typically 20 to 30% too narrow, by our tests."], "caution": "The crystal's structure or ground state is in some doubt; see the notes after the results.", "structure": {"cell": {"a": 3.478, "b": 11.986, "c": 5.945}, "sites": [["Ba", "4c", 0, 0.3728, 0.25], ["Zn", "4c", 0, 0.1073, 0.25], ["O", "4a", 0, 0, 0], ["O", "4c", 0, 0.691, 0.25]], "relaxed_in": "r²SCAN", "starting_structure": "a calculated one from the Alexandria database", "slab": {"atoms": 72, "thickness_A": 15.7, "surface_cell": {"a": 5.94, "b": 11.99, "gamma": 90.0}}}, "values": {"surface_energy_J_per_m2": 1.1, "ionisation_energy_eV": 4.23, "electron_affinity_eV": 1.41, "ionisation_energy_hse06_eV": 4.93, "electron_affinity_hse06_eV": 1.06, "gap_at_face_eV": 2.38, "filled_surface_states_above_valence_top_eV": 0.13, "empty_surface_states_below_conduction_bottom_eV": 0.31, "tensile_surface_stress_averaged_over_directions_N_per_m": -0.2, "outer_atoms_move_out_from_slab_middle_A": {"Ba": -0.05, "O": -0.1, "Zn": -0.44}}, "ground_state": {"method": "r²SCAN", "program": "dft", "energy_above_hull_meV_per_atom": 6, "magnetic_order": "none"}, "notes_on_the_results": {"notes": ["The remaining notes are on the crystal's structure and ground state.", "The crystal lies 6 meV per atom above another structure of this formula, a measured one (COD 1540010) in space group P3_121."]}, "run_times": {"this_property": ["The learned potential PET-OMat, first guess at the structure, which DFT may not use (8 atoms): 10 s on 4 vCPUs (AMD EPYC).", "The learned potential PET-OMat, screening and relaxations of candidate slabs, 3 runs (at most 128 atoms): from 48 s (1 face) to 6.1 min (14 faces) on 16 vCPUs (AMD EPYC), summing to 7.8 min.", "r²SCAN relaxation in a fixed cell, 6 runs (cell with vacuum): from 12 s (24 atoms, 15 k-points, 5 steps) to 30 s (72 atoms, 6 k-points, 7 steps) on 16 vCPUs (AMD EPYC), summing to 2.0 min.", "r²SCAN single point, 9 runs: from 7 s (8 atoms, 120 k-points) to 39 s (48 atoms, 6 k-points, cell with vacuum) on 4 vCPUs (AMD EPYC), summing to 3.4 min.", "r²SCAN single point, 3 runs (cell with vacuum): from 14 s (48 atoms, 12 k-points) to 25 s (72 atoms, 8 k-points) on 16 vCPUs (AMD EPYC), summing to 57 s.", "r²SCAN single point with band energies, 3 runs (cell with vacuum): from 34 s (32 atoms, 24 k-points, bands at 37 k-points) to 65 s (72 atoms, 8 k-points, bands at 18 k-points) on 16 vCPUs (AMD EPYC), summing to 2.6 min.", "r²SCAN single point with band energies, 2 runs (8 atoms, bands at 1 k-point): 7 s (80 k-points) and 7 s (72 k-points) on 4 vCPUs (AMD EPYC).", "HSE06 single point with band energies (8 atoms, 80 k-points, bands at 1 k-point): 13 s on 16 vCPUs (AMD EPYC).", "HSE06 single point, 3 runs (cell with vacuum): from 24 s (24 atoms, 12 k-points) to 1.9 min (48 atoms, 6 k-points) on 16 vCPUs (AMD EPYC), summing to 3.0 min.", "Together these used 4.7 vCPU-hours.", "These runs were for 3 cuts of its faces together."]}}